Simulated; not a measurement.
{"formula": "MnO", "space_group": "R-3m", "property": "the elastic constants, and the bulk, shear and Young's moduli", "method": {"name": "small strains, starting from the crystal as relaxed in PBE", "program": "our DFT code", "run_in": "PBE", "as_run": ["Our DFT code strained the relaxed crystal, in PBE."], "by_quantity": ["elastic constant C₁₁, elastic constant C₁₂, elastic constant C₁₃, elastic constant C₃₃, elastic constant C₄₄, elastic constant C₆₆: PBE; in the listed cell's axes, as a mean over any domains of the calculated R-3m structure"], "in_general": "The cell is strained slightly along each independent direction, its atoms are relaxed, and the elastic constants are read from the stresses, in the ground state's own method and magnetic order. The moduli are Hill's means for a dense polycrystal at 0 K. They say how a perfect crystal gives at first, and nothing of when it yields or breaks. Our DFT code, VASP or ABINIT gives the forces and stresses, and our own scripts fit the constants to them. Outside our DFT code they also relax the atoms, and they correct VASP's stress for its cutoff."}, "notes": ["Our DFT code strained the relaxed crystal, in PBE."], "values": {"bulk_modulus_in_GPa": 147, "shear_modulus_in_GPa": 44, "Young's_modulus_in_GPa": 121}, "structure": {"cell": {"a": 3.183, "c": 7.445}, "sites": [["Mn", "3a", 0, 0, 0], ["O", "3b", 0, 0, 0.5]], "relaxed_in": "PBE", "starting_structure": "a measured one from the Crystallography Open Database"}, "notes_on_the_results": {"notes": ["Elastic constants in GPa (atoms relaxed under strains of about 1%, x along a and y in the plane of a and b): C₁₁ = 240, C₁₂ = 129, C₁₃ = 102, C₃₃ = 194, C₄₄ = 34.1, C₁₄ = 13.5.", "A polycrystal, by Hill's mean: bulk modulus 147 GPa, shear modulus 44.3 GPa, Young's modulus 121 GPa, Poisson's ratio 0.36."]}, "run_times": {"this_calculation": ["Our DFT code, PBE relaxation in a fixed cell for the elastic constants, 4 runs (4 atoms, 1,323 k-points, spin-polarised, 1 step): 6 to 13 s each on 16 vCPUs (Intel Xeon), summing to 34 s.", "Our DFT code, PBE relaxation in a fixed cell for the elastic constants (4 atoms, 1,323 k-points, spin-polarised, 1 step): 3 s on 4 vCPUs (Intel Xeon).", "Together these used 9.3 vCPU-minutes."]}}